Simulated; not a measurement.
{"material": "Ba(110) on Nb₂O₅(111) (B-type pentoxide structure)", "family": "metal films on ceramics with which they would react", "design": {"metal": "Ba(110)", "substrate": "Nb2O5(111)"}, "interface": "Ba(110) on Nb₂O₅(111) (B-type pentoxide structure)", "metal_structure": "bcc", "model": "A clean film on a clean face, at 0 K. It is strained to a common cell with at least six of its atoms to a layer, and never to a smaller one or a multiple of that, even where the two lattices match, so it usually meets the face at many different sites. The work of adhesion is the work to part them, or twice the metal's surface energy if that is less. The contact angle follows from it by the Young–Dupré equation.", "method": "r²SCAN+rVV10 with PAW at 450 eV, in the DFT code. The learned potential PET-MAD searched for the face's reconstruction and the film's placing, and DFT relaxed the lowest that it found, with the ceramic's lower half held and the film's outer layers rigid. There is no dipole correction. Each material's crystal and surface energy, and an insulator's band edges, were calculated once beforehand, and aren't among this design's timed runs.", "check_against_measurements": {"summary": "This method failed its check. On 45 pairs that would react, changes in the work of adhesion were 1.3 J/m² from those of liquid drops, mostly read at second hand, where 0.45 was allowed and predicting none gives 0.94. Under half of the large changes had the right sign. The drops' works were divided by 0.78, for temperature. A real drop lies on the products of its reaction, while this film lies on the unreacted crystal. The angle was not scored, and the height and any barrier are unchecked.", "properties": {}}, "known_limit": "The work to part is the strained film's, while the metal's surface energy is the unstrained one. The contact angle, the cap on the work of adhesion and any interface energy therefore mix the two, and may be biased where the strain changes the film's area by over 5%, as it does in this cell. The size of that bias wasn't calculated.", "warnings": ["A barrier below about 1 eV may be no barrier at all, since r²SCAN's Fermi level stops near its own conduction edge, which lies up to 0.8 eV below HSE06's.", "There is no Hubbard U, and no spin unless the metal is a magnet, so electrons that pass to the oxide's cations are poorly described."], "caution": "Some of these results are doubtful; see the notes after them.", "work_of_adhesion_J_per_m2": 0.8, "work_to_part_J_per_m2": 2.19, "work_to_part_before_sides_relax_J_per_m2": 4.75, "work_to_part_by_PET_MAD_J_per_m2": 2.01, "given_back_as_sides_relax_J_per_m2": {"film": 0.35, "ceramic": 2.2}, "contact_angle_degrees": 0, "metal_surface_energy_J_per_m2": 0.4, "ceramic_surface_energy_mean_of_both_faces_J_per_m2": 0.99, "first_layer_above_highest_ceramic_atom_angstrom": 0.56, "first_layer_to_nearest_ceramic_atom": {"Ba–O": {"least_angstrom": 2.41, "mean_angstrom": 2.51, "film_atoms": 6, "film_atoms_near_the_least": 6, "near_means_within_angstrom": 0.35}, "Ba–Nb": {"least_angstrom": 3.26, "mean_angstrom": 3.42, "film_atoms": 6, "film_atoms_near_the_least": 6, "near_means_within_angstrom": 0.35}}, "in_the_top_angstrom_of_a_cell_of_the_bare_face": "5 O and 2 Nb", "area_angstrom2": 100.8, "film_principal_strains": [0.0003, -0.0536], "angle_as_laid_between_film_shortest_in_plane_bond_and_face_shortest_repeat_degrees": 34.7, "k_mesh": [4, 2, 1], "electron_barrier_with_HSE06_edges_eV": 0.27, "ceramic_HSE06_gap_on_its_mesh_eV": 4.18, "barrier_range_over_the_middle_atoms_eV": 0.67, "barrier_definition": "The bulk's HSE06 conduction edge, lined up on the electrostatic potential at the slab's middle atoms, less the slab's r²SCAN+rVV10 Fermi level. The range is the span of those atoms' line-ups. That span is between single sites of a thin, relaxed slab, and isn't the mean's error. In 173 test designs the innermost atoms alone moved the mean by at most about 0.25 eV.", "bulk_HSE06_and_r2SCAN_edges_seconds_on_16_CPUs": 34, "crystals": ["Nb₂O₅ is indexed in C2/c, with a = 12.775 Å, b = 4.868 Å, c = 5.549 Å, β = 105.1°, as DFT relaxed it. It started from the Crystallography Open Database's entry 1528678, which PET-MAD relaxed first."], "structure_relaxed_by_PET_MAD": {"cell_angstrom": [[6.835, 0.0, 0.0], [-0.772, 14.743, 0.0], [0.0, 0.0, 32.881]], "elements": ["O", "O", "O", "O", "O", "O", "O", "O", "Nb", "Nb", "Nb", "Nb", "O", "O", "O", "O", "Nb", "Nb", "Nb", "Nb", "O", "O", "O", "O", "O", "O", "O", "O", "O", "O", "O", "O", "O", "O", "O", "O", "Nb", "Nb", "Nb", "Nb", "O", "O", "O", "O", "Nb", "Nb", "Nb", "Nb", "O", "O", "O", "O", "O", "O", "O", "O", "O", "O", "O", "O", "O", "O", "O", "O", "Nb", "Nb", "Nb", "Nb", "O", "O", "O", "O", "Nb", "Nb", "Nb", "Nb", "O", "O", "O", "O", "O", "O", "O", "O", "Ba", "Ba", "Ba", "Ba", "Ba", "Ba", "Ba", "Ba", "Ba", "Ba", "Ba", "Ba", "Ba", "Ba", "Ba", "Ba", "Ba", "Ba", "Ba", "Ba", "Ba", "Ba", "Ba", "Ba"], "positions_angstrom": [[2.577, 1.034, 5.5], [2.191, 8.405, 5.5], [-0.389, 14.46, 5.932], [-0.003, 7.089, 5.932], [0.567, 2.934, 6.226], [0.181, 10.305, 6.226], [4.447, 2.813, 6.386], [4.061, 10.184, 6.386], [2.459, 2.632, 6.434], [2.073, 10.003, 6.434], [2.106, 6.618, 6.453], [1.72, 13.99, 6.453], [2.406, 4.895, 5.97], [2.02, 12.266, 5.97], [5.759, 5.018, 7.196], [5.373, 12.39, 7.196], [5.933, 3.211, 7.415], [5.547, 10.582, 7.415], [5.808, 6.946, 7.417], [5.422, 14.318, 7.417], [3.912, 7.046, 7.075], [3.526, 14.417, 7.075], [1.11, 6.429, 7.998], [0.724, 13.801, 7.998], [2.33, 2.026, 8.12], [1.944, 9.398, 8.12], [6.578, 1.318, 8.31], [6.192, 8.69, 8.31], [0.539, 3.811, 9.027], [0.153, 11.182, 9.027], [4.784, 3.158, 9.089], [4.398, 10.53, 9.089], [5.743, 6.174, 9.51], [5.357, 13.545, 9.51], [2.858, 5.498, 9.834], [2.472, 12.87, 9.834], [0.945, 5.501, 9.843], [0.559, 12.872, 9.843], [1.108, 1.869, 9.9], [0.722, 9.241, 9.9], [1.449, 0.139, 10.266], [1.063, 7.511, 10.266], [4.326, 0.739, 10.394], [3.94, 8.11, 10.394], [4.318, 6.325, 10.726], [3.894, 13.752, 10.782], [4.417, 2.721, 10.788], [4.076, 10.106, 10.781], [2.504, 2.746, 10.87], [2.152, 10.026, 10.878], [6.477, 2.131, 11.162], [6.074, 9.504, 11.191], [0.624, 5.108, 11.622], [0.24, 12.335, 11.598], [4.873, 4.477, 11.693], [4.414, 11.818, 11.722], [5.54, 6.96, 12.411], [5.262, 14.287, 12.334], [3.002, 6.216, 12.577], [2.698, 13.984, 12.646], [4.388, 1.915, 12.717], [3.958, 9.3, 12.883], [1.265, 0.955, 13.514], [1.037, 8.652, 13.262], [6.257, 1.383, 13.183], [5.934, 8.747, 13.22], [6.295, 5.113, 13.135], [5.882, 12.471, 13.089], [6.537, 3.285, 13.628], [6.03, 10.652, 13.788], [2.789, 2.886, 14.655], [2.235, 11.624, 15.824], [3.09, 0.902, 13.795], [2.74, 7.926, 13.292], [2.91, 4.677, 14.148], [2.518, 13.112, 14.48], [1.052, 5.446, 14.314], [0.522, 12.99, 14.177], [4.746, 5.213, 14.532], [4.478, 12.796, 14.568], [5.562, 1.084, 14.941], [5.735, 8.311, 15.035], [2.181, 14.718, 15.679], [2.892, 7.85, 15.119], [4.474, 10.581, 15.94], [6.435, 14.189, 16.236], [3.183, 16.701, 16.915], [6.493, 18.385, 16.118], [3.686, 21.327, 16.699], [7.887, 9.402, 16.1], [4.006, 9.181, 20.403], [7.228, 11.613, 20.118], [3.78, 14.028, 20.376], [6.994, 16.522, 20.308], [3.587, 18.978, 20.53], [6.888, 21.387, 20.032], [3.9, 11.616, 23.839], [7.189, 14.073, 23.839], [3.643, 16.53, 23.839], [6.932, 18.987, 23.839], [3.386, 21.444, 23.839], [7.447, 9.158, 23.839], [4.029, 9.158, 27.381], [7.318, 11.616, 27.381], [3.772, 14.073, 27.381], [7.061, 16.53, 27.381], [3.514, 18.987, 27.381], [6.803, 21.444, 27.381]]}, "structure_relaxed_by_DFT": {"cell_angstrom": [[6.835, 0.0, 0.0], [-0.772, 14.743, 0.0], [0.0, 0.0, 32.881]], "elements": ["O", "O", "O", "O", "O", "O", "O", "O", "Nb", "Nb", "Nb", "Nb", "O", "O", "O", "O", "Nb", "Nb", "Nb", "Nb", "O", "O", "O", "O", "O", "O", "O", "O", "O", "O", "O", "O", "O", "O", "O", "O", "Nb", "Nb", "Nb", "Nb", "O", "O", "O", "O", "Nb", "Nb", "Nb", "Nb", "O", "O", "O", "O", "O", "O", "O", "O", "O", "O", "O", "O", "O", "O", "O", "O", "Nb", "Nb", "Nb", "Nb", "O", "O", "O", "O", "Nb", "Nb", "Nb", "Nb", "O", "O", "O", "O", "O", "O", "O", "O", "Ba", "Ba", "Ba", "Ba", "Ba", "Ba", "Ba", "Ba", "Ba", "Ba", "Ba", "Ba", "Ba", "Ba", "Ba", "Ba", "Ba", "Ba", "Ba", "Ba", "Ba", "Ba", "Ba", "Ba"], "positions_angstrom": [[2.577, 1.034, 5.5], [2.191, 8.405, 5.5], [-0.389, 14.46, 5.932], [-0.003, 7.089, 5.932], [0.567, 2.934, 6.226], [0.181, 10.305, 6.226], [4.447, 2.813, 6.386], [4.061, 10.184, 6.386], [2.459, 2.632, 6.434], [2.073, 10.003, 6.434], [2.106, 6.618, 6.453], [1.72, 13.99, 6.453], [2.406, 4.895, 5.97], [2.02, 12.266, 5.97], [5.759, 5.018, 7.196], [5.373, 12.39, 7.196], [5.933, 3.211, 7.415], [5.547, 10.582, 7.415], [5.808, 6.946, 7.417], [5.422, 14.318, 7.417], [3.912, 7.046, 7.075], [3.526, 14.417, 7.075], [1.11, 6.429, 7.998], [0.724, 13.801, 7.998], [2.33, 2.026, 8.12], [1.944, 9.398, 8.12], [6.578, 1.318, 8.31], [6.192, 8.69, 8.31], [0.539, 3.811, 9.027], [0.153, 11.182, 9.027], [4.784, 3.158, 9.089], [4.398, 10.53, 9.089], [5.743, 6.174, 9.51], [5.357, 13.545, 9.51], [2.858, 5.498, 9.834], [2.472, 12.87, 9.834], [0.945, 5.501, 9.843], [0.559, 12.872, 9.843], [1.108, 1.869, 9.9], [0.722, 9.241, 9.9], [1.449, 0.139, 10.266], [1.063, 7.511, 10.266], [4.326, 0.739, 10.394], [3.94, 8.11, 10.394], [4.297, 6.342, 10.738], [3.884, 13.768, 10.803], [4.428, 2.76, 10.816], [4.058, 10.082, 10.798], [2.512, 2.732, 10.868], [2.141, 10.07, 10.84], [6.481, 2.111, 11.144], [6.079, 9.502, 11.185], [0.717, 5.03, 11.599], [0.237, 12.333, 11.58], [4.867, 4.464, 11.713], [4.388, 11.787, 11.75], [5.68, 6.889, 12.354], [5.284, 14.279, 12.303], [3.159, 6.284, 12.517], [2.702, 14.042, 12.632], [4.407, 1.948, 12.697], [3.932, 9.066, 12.893], [1.244, 0.972, 13.79], [1.007, 8.409, 13.396], [6.303, 1.356, 13.155], [5.942, 8.663, 13.193], [6.441, 5.12, 13.165], [5.895, 12.418, 13.11], [6.654, 3.259, 13.538], [6.055, 10.6, 13.792], [2.862, 3.045, 14.782], [2.205, 11.643, 15.64], [3.146, 1.029, 13.878], [2.734, 7.783, 13.72], [3.136, 4.876, 13.995], [2.55, 13.177, 14.424], [1.194, 5.518, 14.244], [0.535, 12.99, 14.133], [4.982, 5.146, 14.582], [4.519, 12.802, 14.549], [5.456, 1.063, 14.844], [5.607, 8.225, 14.976], [2.289, 14.632, 15.71], [2.848, 8.355, 15.539], [4.333, 10.55, 15.887], [6.469, 14.222, 16.149], [3.187, 16.674, 16.904], [6.655, 18.382, 15.966], [3.586, 21.378, 16.662], [7.637, 9.636, 16.078], [4.145, 9.059, 20.556], [7.374, 11.496, 20.307], [3.861, 13.872, 20.398], [7.047, 16.458, 20.442], [3.586, 18.889, 20.631], [6.89, 21.294, 20.215], [3.974, 11.491, 24.0], [7.263, 13.948, 24.0], [3.716, 16.406, 24.0], [7.006, 18.863, 24.0], [3.459, 21.32, 24.0], [7.52, 9.034, 24.0], [4.102, 9.034, 27.542], [7.392, 11.491, 27.542], [3.845, 13.948, 27.542], [7.134, 16.406, 27.542], [3.588, 18.863, 27.542], [6.877, 21.32, 27.542]]}, "work_of_adhesion_is_capped": "The calculated work to part is larger than the metal's own work of cohesion, so the work of adhesion is the latter. The work to part is the interface's, and a margin of under about 0.1 J/m² doesn't settle which would break first.", "notes_on_the_results": {"warnings": ["The first layer's atoms have moved sideways against one another by 0.7 Å in rms, so that layer has turned or rearranged under the rest of the film, and the results are for that structure. In PET-MAD this placing takes 2.01 J/m² to part, against a median of 1.76 for all 16.", "The ceramic's top, from which the height is taken, is at its highest O, and 0.55 Å above the bare face's. Of the atoms in its outer 1 Å, 7 of 10 O have risen by 0.11 to 0.95 Å, 1 of 4 Nb has risen by 0.19 Å, 1 of 10 O has sunk by 0.16 Å and 3 of 4 Nb have sunk by 0.24 to 0.48 Å. The rest have kept their heights within 0.1 Å.", "Relaxed from where they part, the two sides would give 2.57 J/m². The work to part is less, since a side lies lower when it's relaxed as it was first made.", "By PET-MAD's energies of known phases, these two would react, by 0.68 eV an atom. This is their contact before any new phase has grown."]}, "run_times": ["search of a film's placings with PET-MAD (108 atoms): 174 s on 16 vCPUs (AMD EPYC).", "r²SCAN+rVV10 relaxation of a slab, 6 runs (24 to 108 atoms): 39 to 1,448 s each on 16 vCPUs (AMD EPYC, Intel Xeon).", "r²SCAN+rVV10 levels of a slab (108 atoms): 95 s on 16 vCPUs (Intel Xeon)."]}